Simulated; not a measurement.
{"formula": "Lu2Ni3Si5", "space_group": "Ibam", "property": "orbital make-up of the electronic states", "method": {"name": "r²SCAN, with Löwdin's projections of the states", "program": "our DFT code", "known_error": "In our tests on 61 crystals, our DFT code and VASP agreed within 0.05 eV on a centre and 1 point on a share nine times in ten, but another choice of orbitals often changes a share by 10 to 60% of itself, and typically moves a centre by 0.1 eV, or by 0.3 for an early metal's d and 0.7 for a metal's p."}, "notes": ["Our DFT code projects the states on free atoms' orbitals, made orthogonal by Löwdin's method, and our own script averages over energy, so counts and shares are approximate.", "A shell's centre is the mean energy of the middle 80% of its filled states, over all its element's atoms, and its marks are the means around their 10% and 90% points. Its count includes its share of the bonds, so a formally empty shell has one too.", "Energies are from the Fermi level, and states are counted down to −12 eV, or −17 for Lu 5d and Si 3p. A shell may have gaps between its marks, so its centre is a mean and needn't be a level. Weight in a distant band can pull a mark far out, and the centre too.", "Densities of states are of both spins, and are converged to about 5%, except beside narrow peaks and in dips. Those at the Fermi level are averaged over about 0.1 eV, so beside a steep edge they take in its tail.", "The rest of the states lies in shells that aren't named, such as most elements' outer s, or in no orbital, as between the atoms. Most metals' empty p shells aren't projected on, so their neighbours' counts and shares take in part of that weight.", "The d shell of Lu is wide enough to take in part of the neighbours' states, so its weight in the filled states and at the Fermi level can be too high.", "r²SCAN puts Lu's filled 4f levels too high, so their centre is too shallow.", "These states are calculated without spin–orbit coupling, which would split Lu 4f."], "structure": {"cell": {"a": 9.505, "b": 10.862, "c": 5.561}, "sites": [["Lu", "8j", 0.2351, 0.3683, 0], ["Ni", "4a", 0, 0, 0.25], ["Ni", "8j", 0.1146, 0.6344, 0], ["Si", "4b", 0.5, 0, 0.25], ["Si", "8g", 0, 0.234, 0.25], ["Si", "8j", 0.1533, 0.1068, 0]], "relaxed_in": "r²SCAN", "starting_structure": "a calculated one from the Materials Project"}, "values": {"filled_shells": {"Lu 5d": {"electrons_per_atom": 2.5, "centre_eV": -3.65, "lower_mark_eV": -9.3, "upper_mark_eV": -0.8}, "Lu 4f": {"electrons_per_atom": 14.0, "centre_eV": -5.08, "lower_mark_eV": -5.2, "upper_mark_eV": -5.0}, "Ni 3d": {"electrons_per_atom": 8.9, "centre_eV": -3.02, "lower_mark_eV": -4.7, "upper_mark_eV": -1.6}, "Si 3p": {"electrons_per_atom": 2.9, "centre_eV": -4.57, "lower_mark_eV": -8.9, "upper_mark_eV": -1.4}}, "states_at_the_fermi_level_per_eV_per_atom": 0.24, "mean_states_per_eV_per_atom_in_ranges_from_the_fermi_level": {"−1.5 to 0 eV": 0.37, "−0.3 to 0 eV": 0.26, "0 to 0.3 eV": 0.26, "0 to 1.5 eV": 0.28}, "shares_at_the_fermi_level_percent": {"Si 3p": 33, "Ni 3d": 30, "Lu 5d": 23, "the rest": 13}, "states_at_the_fermi_level_per_eV_per_atom_of_its_element": {"Lu 5d": 0.28, "Lu 4f": 0.003, "Ni 3d": 0.25, "Si 3p": 0.16}}, "ground_state": {"method": "r²SCAN", "program": "our DFT code", "energy_above_hull_meV_per_atom": 0, "magnetic_order": "none"}, "notes_on_the_results": {"notes": ["Within 1.5 eV of the Fermi level the density of states, per eV and atom and averaged over about 0.1 eV, is highest (0.52) at −1.35 eV. Within 1.5 eV of the Fermi level it is lowest (0.18) at −0.40 eV."]}, "run_times": {"this_property": ["Our DFT code, r²SCAN single point with density of states (20 atoms, 7×7×7 k-mesh, 13×13×13 k-mesh for the density of states): 94 s on 16 vCPUs (AMD EPYC)."]}}